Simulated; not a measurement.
{"formula": "SrGaAsO", "space_group": "P6_3mc", "property": "Bader charges", "method": {"name": "r²SCAN, with Bader's analysis of the density", "program": "our DFT code", "known_error": "In our tests on over 100 crystals, our DFT code's and VASP's mean charges of an element differed by 0.01 e in the median, and by about 0.3 e at most, in perchlorates, where our DFT code's match a calculation with all the electrons."}, "notes": ["A Bader charge is not an oxidation state: in a salt it's usually smaller, and in an alloy it also counts how the atoms share the space.", "Our own script averages the atoms' charges, and gives any maximum of the density on a bond between two like atoms of a non-metal or metalloid to those atoms.", "The remaining notes are on the crystal's structure and ground state.", "The gap in r²SCAN is typically 20 to 30% too narrow, by our tests."], "structure": {"cell": {"a": 4.024, "c": 11.828}, "sites": [["Sr", "2b", "1/3", "2/3", 0], ["Ga", "2a", 0, 0, 0.2206], ["As", "2b", "1/3", "2/3", 0.2951], ["O", "2a", 0, 0, 0.0636]], "relaxed_in": "r²SCAN", "starting_structure": "a calculated one from the Alexandria database"}, "values": {"mean_charges_e": {"Sr": 1.56, "Ga": 1.02, "As": -1.15, "O": -1.42}, "mean_basin_volumes_Å3": {"Sr": 18.5, "Ga": 14.8, "As": 32.1, "O": 17.5}}, "ground_state": {"method": "r²SCAN", "program": "our DFT code", "energy_above_hull_meV_per_atom": 0, "magnetic_order": "none"}, "run_times": {"this_property": ["Our DFT code, r²SCAN single point with Bader charges (8 atoms, 324 k-points): 13 s on 4 vCPUs (AMD EPYC)."]}}